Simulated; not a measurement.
{"formula": "PtZn5", "space_group": "P-62m", "property": "Bader charges", "method": {"name": "r²SCAN, with Bader's analysis of the density", "program": "our DFT code", "known_error": "In our tests on over 100 crystals, our DFT code's and VASP's mean charges of an element differed by 0.01 e in the median, and by about 0.3 e at most, in perchlorates, where our DFT code's match a calculation with all the electrons."}, "notes": ["Sites are numbered by element in the order of the structure's list, and are given only where an element's atoms differ by 0.05 e or more.", "A Bader charge is not an oxidation state: in a salt it's usually smaller, and in an alloy it also counts how the atoms share the space.", "Our own script averages the atoms' charges, and gives any maximum of the density on a bond between two like atoms of a non-metal or metalloid to those atoms.", "Electrons between the atoms, as in an electride, count as an atom's unless the density has a maximum there.", "The values leave out spin–orbit coupling."], "structure": {"cell": {"a": 4.751, "c": 4.29}, "sites": [["Pt", "1a", 0, 0, 0], ["Zn", "2c", "1/3", "2/3", 0], ["Zn", "3g", 0.3346, 0, 0.5]], "relaxed_in": "r²SCAN", "starting_structure": "a calculated one from the Alexandria database"}, "values": {"mean_charges_e": {"Pt": -1.13, "Zn": 0.23}, "charges_of_unlike_sites_e": {"Zn1": 0.29, "Zn2": 0.18}, "mean_basin_volumes_Å3": {"Pt": 20.5, "Zn": 12.7}}, "ground_state": {"method": "r²SCAN", "program": "our DFT code", "energy_above_hull_meV_per_atom": 31, "magnetic_order": "none"}, "run_times": {"this_property": ["Our DFT code, r²SCAN single point with Bader charges (6 atoms, 1,452 k-points): 27 s on 4 vCPUs (AMD EPYC)."]}}